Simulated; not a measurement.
{"formula": "MgCr2S4", "space_group": "Fd-3m", "property": "infrared spectrum", "method": {"name": "r²SCAN, from the harmonic vibrations at Γ and the Born charges, with those charges from Berry phases, and with the electronic permittivity in PBEsol+U (U = 2.8 eV on Cr)", "program": "dft", "known_error": "In our tests of r²SCAN on 200 measured infrared and Raman lines of 41 crystals, half of the frequencies were within 1.6% and nine in ten within 7%, soft ones worst, but no intensity was compared with a measurement; none of those tests was on a magnet."}, "notes": ["By symmetry, the optical modes are A1g + Eg + 3T2g, seen in Raman spectra alone; 4T1u, seen in infrared spectra alone; and 2A2u + 2Eu + T1g + 2T2u, seen in neither.", "Only a few kinds of bond are examined in naming a mode's motion, so it may also stretch others.", "The lines are at their harmonic, transverse frequencies. Stability away from Γ wasn't calculated. Intensities are areas, averaged over directions and for a mole of the formula as it's written. A relative one has the largest as 100, and is null where symmetry forbids the line. Only the main shares of the kinetic energy are given.", "The remaining notes are on the crystal's structure and ground state.", "r²SCAN can choose the wrong magnetic order, or give one to a crystal that really has none."], "caution": "Some of these results are doubtful; see the notes after them.", "values": {"infrared_active_lines": 4, "strongest_line_cm-1": 309, "its_intensity_km_per_mol": 1333, "total_intensity_km_per_mol": 2445, "highest_polar_longitudinal_frequency_cm-1": 407, "lines": [{"frequency_cm-1": 131, "symmetry": "T2u", "relative_intensity": null, "raman_active": false, "kinetic_energy": "Cr 54%, S 46%"}, {"frequency_cm-1": 158, "symmetry": "T1u", "relative_intensity": 4, "raman_active": false, "kinetic_energy": "S 38%, Cr 33%, Mg 29%"}, {"frequency_cm-1": 188, "symmetry": "T2g", "relative_intensity": null, "raman_active": true, "kinetic_energy": "Mg 53%, S 47%"}, {"frequency_cm-1": 207, "symmetry": "Eu", "relative_intensity": null, "raman_active": false, "kinetic_energy": "Cr 74%, S 26%"}, {"frequency_cm-1": 230, "symmetry": "T1g", "relative_intensity": null, "raman_active": false, "kinetic_energy": "S 100%"}, {"frequency_cm-1": 247, "symmetry": "Eg", "relative_intensity": null, "raman_active": true, "kinetic_energy": "S 100%"}, {"frequency_cm-1": 291, "symmetry": "T2g", "relative_intensity": null, "raman_active": true, "kinetic_energy": "S 93%"}, {"frequency_cm-1": 294, "symmetry": "Eu", "relative_intensity": null, "raman_active": false, "kinetic_energy": "S 74%, Cr 26%", "motion": "stretches Cr–S"}, {"frequency_cm-1": 295, "symmetry": "T2u", "relative_intensity": null, "raman_active": false, "kinetic_energy": "S 54%, Cr 46%", "motion": "stretches Cr–S"}, {"frequency_cm-1": 304, "symmetry": "T1u", "relative_intensity": 16, "raman_active": false, "kinetic_energy": "Cr 48%, S 27%, Mg 25%", "motion": "stretches Cr–S"}, {"frequency_cm-1": 305, "symmetry": "A2u", "relative_intensity": null, "raman_active": false, "kinetic_energy": "Cr 83%, S 17%"}, {"frequency_cm-1": 309, "symmetry": "T1u", "relative_intensity": 100, "raman_active": false, "kinetic_energy": "Cr 61%, S 22%, Mg 17%", "motion": "stretches Cr–S"}, {"frequency_cm-1": 363, "symmetry": "A2u", "relative_intensity": null, "raman_active": false, "kinetic_energy": "S 83%, Cr 17%", "motion": "stretches Cr–S"}, {"frequency_cm-1": 381, "symmetry": "A1g", "relative_intensity": null, "raman_active": true, "kinetic_energy": "S 100%"}, {"frequency_cm-1": 381, "symmetry": "T1u", "relative_intensity": 64, "raman_active": false, "kinetic_energy": "S 63%, Mg 20%, Cr 17%", "motion": "stretches Mg–S and Cr–S"}, {"frequency_cm-1": 382, "symmetry": "T2g", "relative_intensity": null, "raman_active": true, "kinetic_energy": "S 60%, Mg 40%", "motion": "stretches Mg–S"}]}, "structure": {"origin_choice": 2, "cell": {"a": 10.179}, "sites": [["Mg", "8a", 0.125, 0.125, 0.125], ["Cr", "16d", 0.5, 0.5, 0.5], ["S", "32e", 0.2626, 0.2626, 0.2626]], "relaxed_in": "r²SCAN", "starting_structure": "a calculated one from the Materials Project"}, "ground_state": {"method": "r²SCAN", "program": "dft", "energy_above_hull_meV_per_atom": 0, "magnetic_order": "ferromagnetic"}, "notes_on_the_results": {"notes": ["HSE06 gave no electronic permittivity. The response to a field didn't converge with the k-points of our usual mesh, and no finer one was run. So PBEsol stood in for HSE06, with a U of 2.8 eV on Cr. In our tests PBEsol+U's value was 8 to 34% above HSE06's in seven magnets, and 81% in one with a narrow gap, so it doesn't compare well with another crystal's in HSE06.", "The Born charges, as means over directions and each element's atoms, are 2.23 for Mg, 2.32 for Cr and −1.72 for S. A line's dipole needn't follow from the mean Born charges, since their principal values run from 1.49 to 3.98 for Cr. A flat surface's strongest phonon polariton, at which the permittivity is −1, lies at 403 cm⁻¹, and most of its motion is that of lines of higher frequency than the one at 309 cm⁻¹.", "The remaining notes are on the crystal's structure and ground state.", "Without a U, the gap in r²SCAN of a compound with moments on an open d shell can be several times too narrow."]}, "run_times": {"this_property": ["r²SCAN finite-difference Γ-point phonons with their ground state (14 atoms, 4×4×4 k-mesh, spin-polarised): 50 s on 16 vCPUs (Intel Xeon).", "r²SCAN single point with Berry-phase polarisation, 5 runs (14 atoms, 4×4×4 k-mesh, spin-polarised): 7 to 17 s each on 4 vCPUs (AMD EPYC), summing to 73 s.", "HSE06 single point (14 atoms, 16 k-points, spin-polarised): 17 s on 16 vCPUs (Intel Xeon).", "HSE06 DFPT permittivity and Born charges with their ground state (14 atoms, 16 k-points, 32-point k-mesh for the field's response in a reduced basis, 2×2×2 k-mesh for the exact exchange in that response, spin-polarised): 16 min on 32 vCPUs (Intel Xeon).", "PBEsol+U single point, 2 runs (14 atoms, spin-polarised): 7 s (4×4×4 k-mesh) and 9 s (6×6×6 k-mesh) on 4 vCPUs.", "PBEsol+U single point with band energies, 3 runs (14 atoms, 6×6×6 k-mesh, spin-polarised): from 10 s (bands at 10 k-points) to 16 s (bands at 21 k-points) on 4 vCPUs (AMD EPYC), summing to 40 s.", "PBEsol+U DFPT permittivity and Born charges with their ground state (14 atoms, 4×4×4 k-mesh, further k-points of its own for the field's response, spin-polarised): 21 s on 16 vCPUs (Intel Xeon).", "Together these used 8.8 vCPU-hours."]}}